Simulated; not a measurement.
{"formula": "C8H10K4O13", "space_group": "C2", "property": "infrared spectrum", "method": {"name": "r²SCAN+rVV10, from the harmonic vibrations at Γ and the Born charges, with the response to a field in r²SCAN", "program": "dft", "known_error": "In our tests of r²SCAN on 200 measured infrared and Raman lines of 41 crystals, half of the frequencies were within 1.6% and nine in ten within 7%, soft ones worst, but no intensity was compared with a measurement."}, "notes": ["By symmetry, the optical modes are 51A + 51B, seen in both Raman and infrared spectra.", "Only a few kinds of bond are examined in naming a mode's motion, so it may also stretch others.", "The lines are at their harmonic, transverse frequencies. Stability away from Γ wasn't calculated. Intensities are areas, averaged over directions and for a mole of the formula as it's written. A relative one has the largest as 100. Brackets give the direction of the field that is absorbed. Only the main shares of the kinetic energy are given.", "Harmonic stretches of bonds to H lie several per cent above the real ones.", "The remaining notes are on the crystal's structure and ground state.", "The gap in r²SCAN+rVV10 is typically 20 to 30% too narrow, by our tests."], "caution": "Some of these results are doubtful; see the notes after them.", "structure": {"cell": {"a": 15.364, "b": 4.975, "c": 12.489, "beta": 127.84}, "sites": [["K", "4c", 0.1203, 0, 0.3873], ["K", "4c", 0.16, 0.4742, 0.1581], ["H", "4c", 0.0266, 0.9735, 0.9642], ["H", "4c", 0.0163, 0.4726, 0.599], ["H", "4c", 0.1123, 0.9523, 0.6303], ["H", "4c", 0.1424, 0.2594, 0.8114], ["H", "4c", 0.2048, 0.947, 0.0246], ["C", "4c", 0.0582, 0.5706, 0.8336], ["C", "4c", 0.0948, 0.5778, 0.669], ["C", "4c", 0.1417, 0.4799, 0.8114], ["C", "4c", 0.1687, 0.5019, 0.6299], ["O", "2a", 0, 0.0955, 0], ["O", "4c", 0.0379, 0.4811, 0.2478], ["O", "4c", 0.0762, 0.8583, 0.6625], ["O", "4c", 0.0896, 0.7352, 0.9283], ["O", "4c", 0.1816, 0.2556, 0.6205], ["O", "4c", 0.2108, 0.6902, 0.6089], ["O", "4c", 0.2485, 0.5857, 0.9072]], "relaxed_in": "r²SCAN+rVV10", "starting_structure": "a measured one from the Crystallography Open Database"}, "values": {"infrared_active_lines": 102, "strongest_line_cm-1": 3463, "its_intensity_km_per_mol": 2306, "total_intensity_km_per_mol": 18695, "highest_polar_longitudinal_frequency_cm-1": 3485, "lines": [{"frequency_cm-1": 30, "symmetry": "B (⊥ b)", "relative_intensity": 0, "raman_active": true, "kinetic_energy": "O 60%, K 20%, C 16%"}, {"frequency_cm-1": 49, "symmetry": "B (⊥ b)", "relative_intensity": 0, "raman_active": true, "kinetic_energy": "O 61%, K 29%"}, {"frequency_cm-1": 58, "symmetry": "A (∥ b)", "relative_intensity": 0, "raman_active": true, "kinetic_energy": "O 41%, K 37%, C 20%"}, {"frequency_cm-1": 78, "symmetry": "B (⊥ b)", "relative_intensity": 1, "raman_active": true, "kinetic_energy": "O 57%, K 36%"}, {"frequency_cm-1": 78, "symmetry": "A (∥ b)", "relative_intensity": 0, "raman_active": true, "kinetic_energy": "K 66%, O 33%"}, {"frequency_cm-1": 81, "symmetry": "A (∥ b)", "relative_intensity": 0, "raman_active": true, "kinetic_energy": "K 45%, O 44%"}, {"frequency_cm-1": 84, "symmetry": "B (⊥ b)", "relative_intensity": 2, "raman_active": true, "kinetic_energy": "O 47%, K 47%"}, {"frequency_cm-1": 99, "symmetry": "B (⊥ b)", "relative_intensity": 0, "raman_active": true, "kinetic_energy": "O 47%, K 44%"}, {"frequency_cm-1": 101, "symmetry": "A (∥ b)", "relative_intensity": 2, "raman_active": true, "kinetic_energy": "O 54%, K 36%"}, {"frequency_cm-1": 109, "symmetry": "A (∥ b)", "relative_intensity": 0, "raman_active": true, "kinetic_energy": "O 74%, K 15%"}, {"frequency_cm-1": 109, "symmetry": "A (∥ b)", "relative_intensity": 0, "raman_active": true, "kinetic_energy": "K 65%, O 30%"}, {"frequency_cm-1": 117, "symmetry": "B (⊥ b)", "relative_intensity": 0, "raman_active": true, "kinetic_energy": "O 66%, K 23%"}, {"frequency_cm-1": 118, "symmetry": "A (∥ b)", "relative_intensity": 0, "raman_active": true, "kinetic_energy": "O 62%, C 22%"}, {"frequency_cm-1": 119, "symmetry": "B (⊥ b)", "relative_intensity": 1, "raman_active": true, "kinetic_energy": "O 42%, K 36%, C 18%"}, {"frequency_cm-1": 124, "symmetry": "B (⊥ b)", "relative_intensity": 0, "raman_active": true, "kinetic_energy": "O 57%, K 39%"}, {"frequency_cm-1": 130, "symmetry": "A (∥ b)", "relative_intensity": 5, "raman_active": true, "kinetic_energy": "O 44%, K 43%"}, {"frequency_cm-1": 136, "symmetry": "B (⊥ b)", "relative_intensity": 1, "raman_active": true, "kinetic_energy": "O 52%, K 42%"}, {"frequency_cm-1": 142, "symmetry": "A (∥ b)", "relative_intensity": 0, "raman_active": true, "kinetic_energy": "O 48%, K 41%"}, {"frequency_cm-1": 150, "symmetry": "B (⊥ b)", "relative_intensity": 0, "raman_active": true, "kinetic_energy": "K 57%, O 36%"}, {"frequency_cm-1": 158, "symmetry": "A (∥ b)", "relative_intensity": 0, "raman_active": true, "kinetic_energy": "K 55%, O 38%"}, {"frequency_cm-1": 166, "symmetry": "A (∥ b)", "relative_intensity": 0, "raman_active": true, "kinetic_energy": "O 62%, C 18%, K 17%"}, {"frequency_cm-1": 168, "symmetry": "B (⊥ b)", "relative_intensity": 4, "raman_active": true, "kinetic_energy": "O 61%, K 26%"}, {"frequency_cm-1": 174, "symmetry": "B (⊥ b)", "relative_intensity": 0, "raman_active": true, "kinetic_energy": "O 61%, K 27%"}, {"frequency_cm-1": 174, "symmetry": "A (∥ b)", "relative_intensity": 0, "raman_active": true, "kinetic_energy": "O 47%, K 43%"}, {"frequency_cm-1": 180, "symmetry": "A (∥ b)", "relative_intensity": 0, "raman_active": true, "kinetic_energy": "O 74%, K 20%"}, {"frequency_cm-1": 182, "symmetry": "B (⊥ b)", "relative_intensity": 3, "raman_active": true, "kinetic_energy": "O 51%, K 37%"}, {"frequency_cm-1": 193, "symmetry": "B (⊥ b)", "relative_intensity": 2, "raman_active": true, "kinetic_energy": "O 58%, K 35%"}, {"frequency_cm-1": 196, "symmetry": "A (∥ b)", "relative_intensity": 5, "raman_active": true, "kinetic_energy": "O 64%, K 27%", "motion": "bends C₄H₄O₆ groups"}, {"frequency_cm-1": 211, "symmetry": "B (⊥ b)", "relative_intensity": 8, "raman_active": true, "kinetic_energy": "O 69%, K 18%", "motion": "bends C₄H₄O₆ groups"}, {"frequency_cm-1": 213, "symmetry": "B (⊥ b)", "relative_intensity": 0, "raman_active": true, "kinetic_energy": "O 84%", "motion": "shifts H₂O groups"}, {"frequency_cm-1": 216, "symmetry": "A (∥ b)", "relative_intensity": 4, "raman_active": true, "kinetic_energy": "O 72%, K 16%", "motion": "bends C₄H₄O₆ groups"}, {"frequency_cm-1": 232, "symmetry": "A (∥ b)", "relative_intensity": 0, "raman_active": true, "kinetic_energy": "O 70%, K 22%"}, {"frequency_cm-1": 250, "symmetry": "A (∥ b)", "relative_intensity": 0, "raman_active": true, "kinetic_energy": "O 78%", "motion": "bends C₄H₄O₆ groups"}, {"frequency_cm-1": 258, "symmetry": "B (⊥ b)", "relative_intensity": 1, "raman_active": true, "kinetic_energy": "O 79%", "motion": "bends C₄H₄O₆ groups"}, {"frequency_cm-1": 289, "symmetry": "A (∥ b)", "relative_intensity": 0, "raman_active": true, "kinetic_energy": "O 87%", "motion": "bends C₄H₄O₆ groups"}, {"frequency_cm-1": 289, "symmetry": "B (⊥ b)", "relative_intensity": 2, "raman_active": true, "kinetic_energy": "O 87%", "motion": "bends C₄H₄O₆ groups"}, {"frequency_cm-1": 341, "symmetry": "B (⊥ b)", "relative_intensity": 0, "raman_active": true, "kinetic_energy": "O 83%", "motion": "bends C₄H₄O₆ groups"}, {"frequency_cm-1": 353, "symmetry": "A (∥ b)", "relative_intensity": 0, "raman_active": true, "kinetic_energy": "O 81%", "motion": "bends C₄H₄O₆ groups"}, {"frequency_cm-1": 371, "symmetry": "B (⊥ b)", "relative_intensity": 0, "raman_active": true, "kinetic_energy": "O 81%", "motion": "bends C₄H₄O₆ groups"}, {"frequency_cm-1": 376, "symmetry": "A (∥ b)", "relative_intensity": 0, "raman_active": true, "kinetic_energy": "O 80%", "motion": "bends C₄H₄O₆ groups"}, {"frequency_cm-1": 493, "symmetry": "B (⊥ b)", "relative_intensity": 4, "raman_active": true, "kinetic_energy": "O 67%, C 27%", "motion": "bends C₄H₄O₆ groups"}, {"frequency_cm-1": 497, "symmetry": "A (∥ b)", "relative_intensity": 1, "raman_active": true, "kinetic_energy": "O 71%, C 24%", "motion": "bends C₄H₄O₆ groups"}, {"frequency_cm-1": 534, "symmetry": "A (∥ b)", "relative_intensity": 1, "raman_active": true, "kinetic_energy": "O 77%, C 18%", "motion": "bends C₄H₄O₆ groups"}, {"frequency_cm-1": 534, "symmetry": "B (⊥ b)", "relative_intensity": 2, "raman_active": true, "kinetic_energy": "O 74%, C 18%", "motion": "bends C₄H₄O₆ groups"}, {"frequency_cm-1": 598, "symmetry": "B (⊥ b)", "relative_intensity": 6, "raman_active": true, "kinetic_energy": "C 38%, O 34%, H 28%", "motion": "bends C₄H₄O₆ groups"}, {"frequency_cm-1": 605, "symmetry": "B (⊥ b)", "relative_intensity": 7, "raman_active": true, "kinetic_energy": "H 82%", "motion": "turns H₂O groups"}, {"frequency_cm-1": 606, "symmetry": "A (∥ b)", "relative_intensity": 1, "raman_active": true, "kinetic_energy": "C 51%, O 34%, H 15%", "motion": "bends C₄H₄O₆ groups"}, {"frequency_cm-1": 611, "symmetry": "A (∥ b)", "relative_intensity": 3, "raman_active": true, "kinetic_energy": "C 57%, O 27%, H 16%", "motion": "bends C₄H₄O₆ groups"}, {"frequency_cm-1": 621, "symmetry": "B (⊥ b)", "relative_intensity": 0, "raman_active": true, "kinetic_energy": "C 64%, O 27%", "motion": "bends C₄H₄O₆ groups"}, {"frequency_cm-1": 671, "symmetry": "B (⊥ b)", "relative_intensity": 5, "raman_active": true, "kinetic_energy": "H 80%", "motion": "bends C₄H₄O₆ groups"}, {"frequency_cm-1": 678, "symmetry": "B (⊥ b)", "relative_intensity": 7, "raman_active": true, "kinetic_energy": "H 64%, O 19%, C 18%", "motion": "bends C₄H₄O₆ groups"}, {"frequency_cm-1": 680, "symmetry": "A (∥ b)", "relative_intensity": 0, "raman_active": true, "kinetic_energy": "H 49%, C 30%, O 21%", "motion": "bends C₄H₄O₆ groups"}, {"frequency_cm-1": 721, "symmetry": "A (∥ b)", "relative_intensity": 5, "raman_active": true, "kinetic_energy": "H 60%, O 21%, C 19%", "motion": "bends C₄H₄O₆ groups"}, {"frequency_cm-1": 722, "symmetry": "B (⊥ b)", "relative_intensity": 19, "raman_active": true, "kinetic_energy": "H 42%, O 29%, C 29%", "motion": "bends C₄H₄O₆ groups"}, {"frequency_cm-1": 729, "symmetry": "A (∥ b)", "relative_intensity": 2, "raman_active": true, "kinetic_energy": "H 66%, C 18%, O 16%", "motion": "bends C₄H₄O₆ groups"}, {"frequency_cm-1": 770, "symmetry": "A (∥ b)", "relative_intensity": 3, "raman_active": true, "kinetic_energy": "H 95%", "motion": "turns H₂O groups"}, {"frequency_cm-1": 810, "symmetry": "B (⊥ b)", "relative_intensity": 0, "raman_active": true, "kinetic_energy": "H 53%, O 27%, C 20%"}, {"frequency_cm-1": 816, "symmetry": "A (∥ b)", "relative_intensity": 0, "raman_active": true, "kinetic_energy": "O 54%, C 40%", "motion": "bends C₄H₄O₆ groups"}, {"frequency_cm-1": 816, "symmetry": "B (⊥ b)", "relative_intensity": 5, "raman_active": true, "kinetic_energy": "H 41%, O 33%, C 26%"}, {"frequency_cm-1": 859, "symmetry": "A (∥ b)", "relative_intensity": 1, "raman_active": true, "kinetic_energy": "C 62%, O 23%", "motion": "bends C₄H₄O₆ groups"}, {"frequency_cm-1": 862, "symmetry": "B (⊥ b)", "relative_intensity": 0, "raman_active": true, "kinetic_energy": "C 56%, O 25%, H 19%", "motion": "bends C₄H₄O₆ groups"}, {"frequency_cm-1": 905, "symmetry": "B (⊥ b)", "relative_intensity": 0, "raman_active": true, "kinetic_energy": "C 59%, O 22%, H 19%"}, {"frequency_cm-1": 905, "symmetry": "A (∥ b)", "relative_intensity": 2, "raman_active": true, "kinetic_energy": "C 56%, O 29%"}, {"frequency_cm-1": 920, "symmetry": "B (⊥ b)", "relative_intensity": 3, "raman_active": true, "kinetic_energy": "C 48%, O 42%", "motion": "stretches C–C"}, {"frequency_cm-1": 927, "symmetry": "A (∥ b)", "relative_intensity": 0, "raman_active": true, "kinetic_energy": "C 51%, O 39%", "motion": "stretches C–C"}, {"frequency_cm-1": 992, "symmetry": "B (⊥ b)", "relative_intensity": 0, "raman_active": true, "kinetic_energy": "C 53%, H 27%, O 20%", "motion": "stretches C–C antisymmetrically"}, {"frequency_cm-1": 997, "symmetry": "A (∥ b)", "relative_intensity": 9, "raman_active": true, "kinetic_energy": "C 51%, H 28%, O 21%", "motion": "stretches C–C antisymmetrically"}, {"frequency_cm-1": 1071, "symmetry": "B (⊥ b)", "relative_intensity": 3, "raman_active": true, "kinetic_energy": "C 56%, O 31%", "motion": "stretches C–O"}, {"frequency_cm-1": 1078, "symmetry": "A (∥ b)", "relative_intensity": 11, "raman_active": true, "kinetic_energy": "C 55%, O 31%", "motion": "stretches C–O"}, {"frequency_cm-1": 1107, "symmetry": "A (∥ b)", "relative_intensity": 17, "raman_active": true, "kinetic_energy": "C 58%, O 27%, H 15%", "motion": "stretches C–O"}, {"frequency_cm-1": 1108, "symmetry": "B (⊥ b)", "relative_intensity": 9, "raman_active": true, "kinetic_energy": "C 56%, O 26%, H 19%", "motion": "stretches C–O"}, {"frequency_cm-1": 1216, "symmetry": "B (⊥ b)", "relative_intensity": 2, "raman_active": true, "kinetic_energy": "H 76%, C 19%", "motion": "bends C₄H₄O₆ groups"}, {"frequency_cm-1": 1228, "symmetry": "A (∥ b)", "relative_intensity": 13, "raman_active": true, "kinetic_energy": "H 78%, C 17%", "motion": "bends C₄H₄O₆ groups"}, {"frequency_cm-1": 1247, "symmetry": "A (∥ b)", "relative_intensity": 0, "raman_active": true, "kinetic_energy": "H 70%, C 28%", "motion": "bends C₄H₄O₆ groups"}, {"frequency_cm-1": 1250, "symmetry": "B (⊥ b)", "relative_intensity": 0, "raman_active": true, "kinetic_energy": "H 70%, C 29%", "motion": "bends C₄H₄O₆ groups"}, {"frequency_cm-1": 1299, "symmetry": "B (⊥ b)", "relative_intensity": 6, "raman_active": true, "kinetic_energy": "H 66%, C 27%", "motion": "bends C₄H₄O₆ groups"}, {"frequency_cm-1": 1304, "symmetry": "A (∥ b)", "relative_intensity": 7, "raman_active": true, "kinetic_energy": "H 82%", "motion": "bends C₄H₄O₆ groups"}, {"frequency_cm-1": 1322, "symmetry": "B (⊥ b)", "relative_intensity": 2, "raman_active": true, "kinetic_energy": "H 76%, C 17%", "motion": "bends C₄H₄O₆ groups"}, {"frequency_cm-1": 1330, "symmetry": "A (∥ b)", "relative_intensity": 25, "raman_active": true, "kinetic_energy": "H 68%, C 22%", "motion": "bends C₄H₄O₆ groups"}, {"frequency_cm-1": 1350, "symmetry": "A (∥ b)", "relative_intensity": 0, "raman_active": true, "kinetic_energy": "H 71%, C 25%", "motion": "bends C₄H₄O₆ groups"}, {"frequency_cm-1": 1354, "symmetry": "B (⊥ b)", "relative_intensity": 10, "raman_active": true, "kinetic_energy": "H 76%, C 20%", "motion": "bends C₄H₄O₆ groups"}, {"frequency_cm-1": 1404, "symmetry": "B (⊥ b)", "relative_intensity": 41, "raman_active": true, "kinetic_energy": "C 51%, O 34%, H 15%", "motion": "stretches C–O symmetrically"}, {"frequency_cm-1": 1409, "symmetry": "A (∥ b)", "relative_intensity": 2, "raman_active": true, "kinetic_energy": "C 54%, O 34%", "motion": "stretches C–O symmetrically"}, {"frequency_cm-1": 1430, "symmetry": "B (⊥ b)", "relative_intensity": 10, "raman_active": true, "kinetic_energy": "C 54%, O 33%", "motion": "stretches C–O symmetrically"}, {"frequency_cm-1": 1435, "symmetry": "A (∥ b)", "relative_intensity": 2, "raman_active": true, "kinetic_energy": "C 56%, O 35%", "motion": "stretches C–O symmetrically"}, {"frequency_cm-1": 1459, "symmetry": "A (∥ b)", "relative_intensity": 0, "raman_active": true, "kinetic_energy": "H 72%, C 21%", "motion": "bends C₄H₄O₆ groups"}, {"frequency_cm-1": 1462, "symmetry": "B (⊥ b)", "relative_intensity": 4, "raman_active": true, "kinetic_energy": "H 64%, C 25%", "motion": "bends C₄H₄O₆ groups"}, {"frequency_cm-1": 1602, "symmetry": "A (∥ b)", "relative_intensity": 64, "raman_active": true, "kinetic_energy": "C 69%, O 28%", "motion": "stretches C–O antisymmetrically"}, {"frequency_cm-1": 1603, "symmetry": "B (⊥ b)", "relative_intensity": 59, "raman_active": true, "kinetic_energy": "C 71%, O 28%", "motion": "stretches C–O antisymmetrically"}, {"frequency_cm-1": 1620, "symmetry": "B (⊥ b)", "relative_intensity": 6, "raman_active": true, "kinetic_energy": "C 70%, O 27%", "motion": "stretches C–O antisymmetrically"}, {"frequency_cm-1": 1626, "symmetry": "A (∥ b)", "relative_intensity": 36, "raman_active": true, "kinetic_energy": "C 68%, O 27%", "motion": "stretches C–O antisymmetrically"}, {"frequency_cm-1": 1690, "symmetry": "A (∥ b)", "relative_intensity": 4, "raman_active": true, "kinetic_energy": "H 91%", "motion": "bends H₂O groups"}, {"frequency_cm-1": 3015, "symmetry": "B (⊥ b)", "relative_intensity": 0, "raman_active": true, "kinetic_energy": "H 92%", "motion": "stretches C–H"}, {"frequency_cm-1": 3016, "symmetry": "A (∥ b)", "relative_intensity": 0, "raman_active": true, "kinetic_energy": "H 92%", "motion": "stretches C–H"}, {"frequency_cm-1": 3024, "symmetry": "B (⊥ b)", "relative_intensity": 1, "raman_active": true, "kinetic_energy": "H 92%", "motion": "stretches C–H"}, {"frequency_cm-1": 3031, "symmetry": "A (∥ b)", "relative_intensity": 3, "raman_active": true, "kinetic_energy": "H 93%", "motion": "stretches C–H"}, {"frequency_cm-1": 3355, "symmetry": "A (∥ b)", "relative_intensity": 38, "raman_active": true, "kinetic_energy": "H 94%", "motion": "stretches O–H"}, {"frequency_cm-1": 3376, "symmetry": "B (⊥ b)", "relative_intensity": 89, "raman_active": true, "kinetic_energy": "H 94%", "motion": "stretches O–H"}, {"frequency_cm-1": 3445, "symmetry": "A (∥ b)", "relative_intensity": 43, "raman_active": true, "kinetic_energy": "H 96%", "motion": "stretches O–H symmetrically"}, {"frequency_cm-1": 3463, "symmetry": "B (⊥ b)", "relative_intensity": 100, "raman_active": true, "kinetic_energy": "H 93%", "motion": "stretches O–H"}, {"frequency_cm-1": 3466, "symmetry": "A (∥ b)", "relative_intensity": 52, "raman_active": true, "kinetic_energy": "H 94%", "motion": "stretches O–H"}, {"frequency_cm-1": 3472, "symmetry": "B (⊥ b)", "relative_intensity": 18, "raman_active": true, "kinetic_energy": "H 93%", "motion": "stretches O–H"}]}, "ground_state": {"method": "r²SCAN+rVV10", "program": "dft", "energy_above_hull_meV_per_atom": 124, "magnetic_order": "none"}, "notes_on_the_results": {"notes": ["The second strongest line, at 3376 cm⁻¹, is 89% as strong as the strongest, so a small error could make them change places.", "The Born charges, as means over directions and each element's atoms, are 1.21 for K, 0.37 for H, 0.97 for C and −1.25 for O. A line's dipole needn't follow from the mean Born charges, since their principal values run from −0.16 to 1.33 for H, from −0.20 to 2.74 for C and from −2.62 to −0.62 for O.", "The polar mode at 30 cm⁻¹ is so soft that a small error in the forces would move it far.", "The lowest vibration at Γ, at 30 cm⁻¹, is too near zero to tell whether the crystal would distort."]}, "run_times": {"this_property": ["r²SCAN+rVV10 finite-difference Γ-point phonons with their ground state (35 atoms, 30 k-points): 4.8 min on 16 vCPUs (AMD EPYC).", "r²SCAN DFPT permittivity and Born charges with their ground state (35 atoms, 30 k-points, further k-points of its own for the field's response): 11 s on 16 vCPUs (AMD EPYC).", "Together these used 80 vCPU-minutes."]}}